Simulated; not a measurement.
{"material": "amorphous SiO₂/largely crystalline HfO₂ with an oxide layer of 50% Be and 50% Nb, at 10.9×10¹⁴ cations/cm²", "family": "thinner and thicker dipole layers between amorphous silica and largely crystalline hafnia", "design": {"dopant": "Nb", "codopant": "Be", "share": 50, "cations": 12}, "added_cations_1e14_per_cm2": {"Be": 5.44, "Nb": 5.44}, "method": "Learned potentials made this structure. NEP89 quenched the two films, and PET-MAD relaxed them, and then, with every mass set to 25 u, melted the middle of the stack at 5000 K, held it at 3200 K for 4.5 ps, cooled it to 1400 K in 9 ps and then to 100 K, and relaxed it. r²SCAN at 500 eV (PAW, Γ point, dipole correction) then relaxed it for up to 12 steps, towards 0.12 eV/Å. Atoms tagged 0 stayed where the potentials put them, and those tagged 2 moved as one body. The undoped stacks' and crystalline oxides' values were calculated beforehand in the DFT code, with the same PAW files. A threshold shift is the vacuum step of a blank, which is the same stack with a layer of HfO₂, less this stack's. The blank's layer has as many cations as this one. What HSE06 adds to the blank is taken from a blank with eight. No cell was tested for whether bonds still join the silica to the hafnia.", "check_against_measurements": "At this dose the method failed its check. With La, Al and Y, mean shifts from the blank were 0.37 V off, where predicting no shift gives 0.29, though the three came out in the measured order. From the stack with no layer, which wasn't the check's zero, they were 0.20 V off. The measured values were interpolated or scaled from other doses, and the other elements and quantities are unchecked at this one. No measured shift was compared for Be. No measured shift was compared for Nb.", "limits": "There is no silicon channel, gate metal or fixed charge, and the layer was put at the interface by hand. The potentials have no explicit long-range electrostatics. PET-MAD's energies favour large dipoles more than r²SCAN's do, so it probably exaggerates differences between layers. The slab's free faces can set its gap. The melt's height is fixed by an assumed volume for each oxide, which the added thickness mostly repeats.", "note": "This is one small glass. Its step scatters from glass to glass by 0.6 to 1.2 V, depending on the layer, so only the mean of many is a prediction. A state's shares are as the DFT code divides it among the atoms, and another division would give other shares.", "zero_of_the_shifts": "The blank only adds HfO₂ to HfO₂, which should shift nothing, yet its vacuum step lies 0.41 ± 0.05 V from that of the stack with no layer, for an unknown cause. So the zero of these shifts is unsure by about that much, and those from the blank were mostly more negative than the measured ones. This layer's mean shift is negative from the blank and positive from the stack with no layer, so the calculation doesn't show which way it moves a threshold.", "threshold_shift_of_all_cells_V": {"mean": -0.128, "standard_error": 0.07, "cells": 126, "mean_from_the_stack_with_no_layer": 0.292}, "r2SCAN": {"vacuum_step_hafnia_less_silica_eV": -1.321, "slab_gap_eV": 3.41, "highest_filled_state_shares": {"O": 0.95, "Si": 0.03, "Hf": 0.0, "Be": 0.01, "Nb": 0.01}, "lowest_empty_state_shares": {"O": 0.31, "Si": 0.0, "Hf": 0.02, "Be": 0.01, "Nb": 0.66}, "threshold_shift_V": 0.264, "largest_force_left_eV_per_angstrom": 0.098, "dopants": {"Be": {"effective_coordination_number": 3.13, "oxygen_bond_angstrom": 1.573, "share_of_its_oxygens_on_Si": 0.25, "share_of_its_oxygens_on_Hf": 0.3}, "Nb": {"effective_coordination_number": 4.58, "oxygen_bond_angstrom": 1.911, "share_of_its_oxygens_on_Si": 0.14, "share_of_its_oxygens_on_Hf": 0.27}}, "Si_O_Si_bridges": 45, "oxygens_on_one_Si": 6, "O_O_bonds": 0}, "structure_from_the_learned_potentials": {"cell_angstrom": [10.5, 10.5, 30.0], "elements": "O Si O O Si O O O Si O O O Si Si O O Si O O Si Si Si O O O O O O O Si Si O O Si O Si Si O Si O O O O O O O Si O O Si O Si O Si O Si O O O Si O O O Si O O Si Si O O O O O O Hf O O Hf O Hf O Hf O O Hf O O O O O O Hf O O Hf Hf O O Hf O Hf O O O O O O Hf Hf Hf O Hf O Hf Hf O Hf O O O O Hf O O O Hf Hf O O Hf O O O Hf O O Hf O O O Hf O O O O O Be Be Nb Nb O O Nb O O Be O O Nb O O O Be O Nb O O Be O Be O Nb O O O O O", "tags": "111010011110011110000000011011011100110100001000111110100110100100001011222122221211212122112121111122112111112221121122112212211222121112221221111111111111111111111111111111111", "positions_angstrom": [[9.39, 6.463, 14.847], [9.736, 9.528, 12.186], [5.966, 6.162, 9.267], [5.727, 4.44, 7.502], [3.197, 8.124, 11.174], [9.86, 3.636, 6.102], [4.069, 10.345, 7.84], [7.438, 7.806, 10.676], [2.052, 2.025, 10.939], [7.002, 3.911, 9.918], [7.714, 8.742, 16.036], [3.89, 1.062, 5.498], [5.192, 7.603, 6.286], [7.265, 0.991, 12.786], [0.659, 5.515, 10.291], [3.202, 5.799, 9.37], [1.674, 6.407, 9.456], [2.062, 2.992, 5.851], [9.553, 6.292, 6.26], [6.739, 4.906, 8.659], [4.602, 10.347, 6.295], [10.162, 10.208, 6.728], [0.714, 2.523, 8.038], [4.682, 3.587, 5.414], [3.867, 2.398, 7.757], [8.425, 10.359, 12.779], [3.212, 1.563, 12.065], [0.279, 1.008, 5.93], [8.851, 2.178, 9.286], [8.426, 8.588, 9.613], [3.622, 2.554, 6.137], [9.849, 8.016, 12.804], [5.706, 0.435, 12.583], [6.995, 6.953, 12.02], [6.201, 0.14, 6.463], [4.479, 6.776, 9.13], [9.569, 6.474, 13.206], [0.569, 1.473, 10.495], [4.22, 1.172, 8.782], [5.125, 0.824, 10.108], [7.399, 4.626, 5.526], [4.439, 8.884, 5.588], [8.222, 4.952, 7.973], [5.248, 6.187, 5.491], [2.838, 1.522, 9.627], [1.017, 6.368, 7.967], [5.783, 4.693, 5.909], [9.318, 7.638, 8.596], [8.267, 5.982, 12.368], [0.372, 4.503, 11.5], [1.882, 7.859, 10.21], [4.423, 0.535, 11.594], [0.652, 10.199, 12.495], [8.778, 4.847, 6.426], [3.344, 9.71, 11.681], [7.301, 9.563, 6.966], [8.658, 9.953, 6.187], [1.656, 3.495, 11.522], [0.239, 5.393, 12.85], [10.303, 7.266, 7.351], [7.525, 2.057, 11.616], [10.142, 0.188, 8.282], [4.367, 7.405, 7.656], [8.216, 3.011, 10.524], [7.586, 9.566, 8.568], [0.325, 8.695, 6.698], [10.347, 1.604, 9.049], [0.586, 2.57, 6.423], [9.464, 3.77, 11.216], [6.732, 8.081, 6.563], [9.421, 9.419, 10.583], [4.466, 7.993, 10.188], [8.702, 9.45, 22.572], [5.203, 6.727, 22.771], [1.704, 8.201, 24.157], [6.94, 8.049, 20.714], [3.445, 1.805, 24.581], [10.45, 0.365, 23.051], [5.196, 4.198, 22.574], [10.45, 5.614, 23.058], [10.09, 6.013, 17.104], [5.205, 8.2, 24.161], [5.178, 7.601, 18.969], [1.844, 2.437, 18.929], [6.951, 0.363, 23.058], [3.542, 5.336, 20.804], [6.949, 1.803, 24.586], [5.405, 5.003, 18.747], [10.453, 9.496, 24.524], [1.701, 6.726, 22.769], [1.537, 6.953, 15.277], [8.669, 3.858, 20.47], [1.7, 1.477, 22.765], [5.161, 10.481, 19.016], [8.697, 2.95, 24.162], [1.635, 9.153, 20.501], [1.696, 10.399, 18.841], [3.382, 0.086, 20.917], [6.915, 1.276, 19.229], [10.247, 1.984, 17.173], [1.697, 2.949, 24.158], [6.956, 9.496, 24.534], [10.323, 5.33, 20.861], [6.86, 2.765, 20.717], [3.452, 7.057, 24.581], [8.558, 5.071, 18.794], [3.547, 2.753, 20.703], [5.231, 3.927, 20.463], [0.033, 1.429, 19.137], [3.371, 6.57, 19.065], [10.449, 1.802, 24.582], [3.451, 5.614, 23.056], [8.702, 6.727, 22.77], [3.501, 1.279, 19.3], [1.77, 3.895, 20.445], [8.7, 1.48, 22.768], [10.412, 6.492, 19.167], [4.925, 7.788, 15.245], [3.455, 9.499, 24.532], [10.454, 7.054, 24.585], [0.025, 2.843, 20.639], [8.737, 9.103, 20.487], [5.208, 9.448, 22.576], [5.201, 1.476, 22.772], [6.947, 5.32, 20.904], [8.704, 8.2, 24.158], [6.95, 5.612, 23.059], [1.594, 7.798, 18.772], [1.575, 3.861, 15.93], [3.45, 0.363, 23.055], [6.94, 4.245, 24.535], [1.707, 9.448, 22.571], [3.359, 8.049, 20.595], [5.197, 2.951, 24.16], [7.05, 0.059, 20.855], [10.455, 0.082, 20.873], [5.167, 9.072, 20.45], [8.691, 4.2, 22.577], [6.954, 7.053, 24.586], [1.697, 4.198, 22.575], [6.93, 6.569, 19.233], [10.442, 4.245, 24.531], [3.446, 4.248, 24.532], [5.602, 6.195, 12.123], [7.146, 6.565, 17.143], [0.096, 9.091, 17.002], [1.533, 9.134, 17.755], [2.059, 9.965, 12.898], [8.322, 5.186, 16.545], [8.948, 9.848, 16.851], [3.407, 6.27, 17.016], [7.061, 5.527, 15.002], [6.7, 7.355, 15.146], [4.455, 3.692, 16.516], [7.31, 1.817, 14.223], [4.253, 6.144, 12.877], [8.699, 7.668, 18.984], [7.003, 7.936, 13.384], [2.98, 8.132, 15.369], [8.661, 2.304, 19.167], [3.186, 7.189, 12.452], [9.238, 0.496, 15.407], [0.149, 6.585, 15.771], [2.643, 9.484, 14.2], [3.192, 4.8, 15.821], [10.476, 7.998, 20.71], [5.234, 2.485, 18.74], [0.289, 3.154, 16.311], [7.389, 0.943, 17.139], [5.556, 3.743, 17.621], [9.371, 3.669, 15.621], [8.22, 2.084, 15.862], [8.87, 10.313, 18.799], [7.173, 3.6, 16.922], [2.825, 9.096, 16.876], [3.814, 5.334, 14.163], [1.668, 5.268, 19.015]]}, "structure_after_r2SCAN": {"cell_angstrom": [10.5, 10.5, 30.0], "elements": "O Si O O Si O O O Si O O O Si Si O O Si O O Si Si Si O O O O O O O Si Si O O Si O Si Si O Si O O O O O O O Si O O Si O Si O Si O Si O O O Si O O O Si O O Si Si O O O O O O Hf O O Hf O Hf O Hf O O Hf O O O O O O Hf O O Hf Hf O O Hf O Hf O O O O O O Hf Hf Hf O Hf O Hf Hf O Hf O O O O Hf O O O Hf Hf O O Hf O O O Hf O O Hf O O O Hf O O O O O Be Be Nb Nb O O Nb O O Be O O Nb O O O Be O Nb O O Be O Be O Nb O O O O O", "tags": "111010011110011110000000011011011100110100001000111110100110100100001011222122221211212122112121111122112111112221121122112212211222121112221221111111111111111111111111111111111", "positions_angstrom": [[9.388, 6.519, 14.775], [9.735, 9.557, 12.157], [5.968, 6.166, 9.257], [5.727, 4.44, 7.502], [3.187, 8.129, 11.162], [9.86, 3.636, 6.102], [4.069, 10.345, 7.84], [7.438, 7.815, 10.628], [2.045, 2.019, 10.938], [7.003, 3.919, 9.92], [7.765, 8.802, 15.942], [3.89, 1.062, 5.498], [5.192, 7.603, 6.286], [7.237, 0.975, 12.736], [0.649, 5.452, 10.247], [3.206, 5.791, 9.372], [1.67, 6.378, 9.454], [2.062, 2.992, 5.851], [9.553, 6.292, 6.26], [6.739, 4.906, 8.659], [4.602, 10.347, 6.295], [10.162, 10.208, 6.728], [0.714, 2.523, 8.038], [4.682, 3.587, 5.414], [3.867, 2.398, 7.757], [8.401, 10.354, 12.736], [3.196, 1.554, 12.069], [0.279, 1.008, 5.93], [8.855, 2.191, 9.264], [8.436, 8.6, 9.598], [3.622, 2.554, 6.137], [9.878, 8.039, 12.746], [5.682, 0.408, 12.56], [7.002, 6.96, 11.966], [6.201, 0.14, 6.463], [4.479, 6.776, 9.13], [9.578, 6.503, 13.137], [0.566, 1.473, 10.49], [4.22, 1.172, 8.782], [5.129, 0.843, 10.1], [7.399, 4.626, 5.526], [4.439, 8.884, 5.588], [8.222, 4.952, 7.973], [5.248, 6.187, 5.491], [2.837, 1.513, 9.63], [1.017, 6.368, 7.967], [5.783, 4.693, 5.909], [9.318, 7.638, 8.596], [8.289, 6.004, 12.294], [0.359, 4.482, 11.488], [1.858, 7.819, 10.232], [4.405, 0.531, 11.569], [0.636, 10.25, 12.488], [8.778, 4.847, 6.426], [3.313, 9.727, 11.614], [7.301, 9.563, 6.966], [8.658, 9.953, 6.187], [1.648, 3.48, 11.535], [0.247, 5.414, 12.81], [10.303, 7.266, 7.351], [7.492, 2.017, 11.549], [10.142, 0.188, 8.282], [4.367, 7.405, 7.656], [8.208, 3.003, 10.509], [7.586, 9.566, 8.568], [0.325, 8.695, 6.698], [10.347, 1.604, 9.049], [0.586, 2.57, 6.423], [9.448, 3.737, 11.246], [6.732, 8.081, 6.563], [9.429, 9.442, 10.557], [4.452, 8.0, 10.173], [8.738, 9.49, 22.426], [5.239, 6.767, 22.625], [1.74, 8.241, 24.011], [6.972, 8.099, 20.579], [3.481, 1.845, 24.435], [10.486, 0.405, 22.905], [5.232, 4.238, 22.429], [10.486, 5.654, 22.912], [10.138, 6.037, 16.998], [5.241, 8.24, 24.016], [5.214, 7.654, 18.833], [1.872, 2.484, 18.79], [6.987, 0.403, 22.912], [3.59, 5.381, 20.66], [6.985, 1.843, 24.44], [5.454, 5.054, 18.601], [10.489, 9.536, 24.378], [1.737, 6.766, 22.623], [1.556, 6.973, 15.173], [8.706, 3.899, 20.336], [1.736, 1.517, 22.619], [5.196, 10.536, 18.878], [8.733, 2.99, 24.016], [1.672, 9.202, 20.357], [1.728, 10.44, 18.689], [3.411, 0.134, 20.767], [6.944, 1.338, 19.096], [10.235, 1.968, 17.025], [1.733, 2.989, 24.012], [6.992, 9.536, 24.388], [10.347, 5.373, 20.723], [6.89, 2.809, 20.583], [3.488, 7.097, 24.435], [8.582, 5.105, 18.659], [3.585, 2.793, 20.561], [5.264, 3.977, 20.322], [0.064, 1.469, 19.017], [3.402, 6.626, 18.927], [10.485, 1.842, 24.436], [3.487, 5.654, 22.91], [8.738, 6.767, 22.624], [3.532, 1.332, 19.152], [1.811, 3.932, 20.304], [8.736, 1.52, 22.623], [10.454, 6.542, 19.045], [4.946, 7.778, 15.14], [3.491, 9.539, 24.386], [10.49, 7.094, 24.439], [0.065, 2.89, 20.504], [8.774, 9.146, 20.342], [5.244, 9.487, 22.43], [5.237, 1.516, 22.626], [6.978, 5.365, 20.769], [8.74, 8.24, 24.013], [6.986, 5.652, 22.913], [1.616, 7.85, 18.634], [1.592, 3.84, 15.825], [3.486, 0.403, 22.909], [6.976, 4.285, 24.39], [1.743, 9.488, 22.425], [3.392, 8.097, 20.453], [5.233, 2.991, 24.014], [7.095, 0.105, 20.703], [10.497, 0.134, 20.734], [5.202, 9.122, 20.303], [8.727, 4.239, 22.432], [6.99, 7.093, 24.44], [1.733, 4.238, 22.429], [6.961, 6.62, 19.11], [10.478, 4.285, 24.386], [3.482, 4.288, 24.387], [5.621, 6.183, 12.064], [7.199, 6.619, 17.028], [0.156, 9.143, 16.83], [1.574, 9.175, 17.618], [2.054, 10.027, 12.852], [8.36, 5.226, 16.437], [9.022, 9.928, 16.69], [3.417, 6.298, 16.884], [7.079, 5.571, 14.899], [6.738, 7.401, 15.069], [4.475, 3.731, 16.409], [7.271, 1.838, 14.144], [4.284, 6.148, 12.823], [8.736, 7.7, 18.866], [7.016, 7.966, 13.298], [3.01, 8.149, 15.252], [8.7, 2.345, 19.047], [3.232, 7.233, 12.466], [9.252, 0.558, 15.219], [0.17, 6.632, 15.674], [2.683, 9.54, 14.122], [3.191, 4.808, 15.715], [10.515, 8.046, 20.583], [5.27, 2.54, 18.602], [0.301, 3.14, 16.171], [7.451, 0.986, 17.017], [5.584, 3.795, 17.5], [9.4, 3.709, 15.493], [8.247, 2.132, 15.738], [8.955, 10.346, 18.652], [7.203, 3.648, 16.806], [2.885, 9.098, 16.769], [3.818, 5.313, 14.062], [1.71, 5.32, 18.895]]}, "run_times": ["melt and quench of 2 cells with the learned potential PET-MAD, 64 runs (177 atoms): 2,100 to 5,420 s each on 4 vCPUs (AMD EPYC, Intel Xeon).", "r²SCAN relaxation, 127 runs (177 atoms): 115 to 738 s each on 16 vCPUs (AMD EPYC, Intel Xeon).", "HSE06 single point, 4 runs (177 atoms): 435 to 541 s each on 16 vCPUs (AMD EPYC)."]}